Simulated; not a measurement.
{"material": "amorphous Al₃₈K₂₅Ca₂₁Si₁₆ oxide", "nominal_atomic_percent": {"Al": 17.08, "Ca": 9.44, "K": 11.24, "O": 55.06, "Si": 7.19}, "how_its_cells_were_made": "The learned potential PET-MAD-S 1.6 cooled 6 melts of about 99 atoms (starting temperature 3500 to 4200 K) at 78 to 93 K/ps, with its pressure corrected to DFT's, to 45% of their starting temperature, and then to 300 K in a few ps. VASP, in r²SCAN+rVV10 without spin, then relaxed each glass's atoms and volume at 0 K. Springs kept the hot anions from pairing. So fast a quench leaves more disorder than a real glass has, and the composition may really crystallise or unmix.", "cell": "Number 3 of 6. One cell's values scatter about the glass's.", "atoms_in_the_cell": {"Al": 17, "Ca": 9, "K": 11, "O": 54, "Si": 7}, "structure": {"method": "A learned potential's quench, last relaxed in r²SCAN+rVV10 by our DFT code.", "cubic_cell_side_angstrom": 11.426, "positions_angstrom": {"Al": [[0.08, 9.91, 4.98], [4.78, 7.44, 1.55], [3.48, 10.72, 10.62], [9.86, 0.9, 7.82], [3.8, 10.29, 2.44], [10.22, 3.98, 4.12], [6.09, 3.38, 10.56], [6.81, 6.67, 10.93], [2.07, 7.94, 11.13], [5.14, 4.82, 3.74], [3.97, 1.56, 9.83], [2.55, 11.26, 4.49], [7.96, 3.97, 5.11], [4.6, 5.74, 6.62], [0.61, 9.83, 2.14], [6.54, 7.21, 7.7], [9.23, 5.11, 10.12]], "Ca": [[2.53, 3.73, 4.38], [4.13, 6.21, 9.73], [1.48, 1.17, 8.05], [10.28, 7.71, 0.25], [10.58, 4.15, 7.53], [9.88, 7.15, 5.87], [0.29, 10.41, 10.41], [9.37, 9.47, 7.98], [0.8, 4.38, 10.73]], "K": [[3.61, 4.54, 1.08], [7.83, 4.77, 1.85], [2.68, 1.66, 1.44], [2.56, 8.69, 7.55], [6.62, 10.12, 11.12], [6.16, 7.87, 4.41], [6.02, 1.43, 2.08], [8.5, 0.14, 4.53], [10.5, 2.08, 2.0], [6.15, 0.88, 7.42], [2.41, 7.53, 4.17]], "O": [[0.18, 2.95, 4.41], [1.04, 3.64, 1.41], [9.39, 2.22, 8.9], [7.99, 7.79, 6.98], [2.96, 4.26, 10.09], [8.29, 11.34, 1.81], [4.39, 3.33, 3.23], [1.52, 5.39, 3.31], [4.19, 11.28, 3.88], [3.5, 2.36, 8.31], [5.08, 6.05, 2.53], [10.97, 1.84, 6.66], [3.44, 5.04, 7.71], [7.58, 2.58, 11.06], [4.07, 5.32, 5.07], [4.71, 11.4, 9.52], [6.16, 3.21, 8.82], [2.54, 9.36, 10.14], [11.0, 11.03, 1.38], [1.92, 1.35, 5.31], [11.39, 8.98, 3.49], [5.97, 5.08, 10.96], [6.28, 7.35, 9.41], [8.53, 6.31, 11.13], [7.54, 3.2, 6.61], [6.3, 7.75, 0.75], [1.65, 6.87, 9.68], [8.39, 4.75, 8.64], [4.27, 8.67, 2.68], [6.24, 5.38, 7.33], [8.54, 11.41, 7.26], [10.92, 8.29, 9.41], [2.04, 10.71, 2.77], [9.56, 4.85, 5.51], [10.43, 9.22, 6.1], [10.43, 4.9, 2.68], [0.92, 8.81, 0.73], [4.78, 2.39, 11.13], [1.79, 10.05, 5.49], [9.67, 0.97, 11.18], [4.92, 7.43, 6.94], [0.44, 6.1, 0.81], [8.79, 2.96, 3.94], [2.39, 0.74, 10.3], [9.38, 9.78, 11.21], [11.11, 0.22, 4.53], [4.12, 10.82, 0.82], [3.52, 7.16, 0.3], [11.12, 11.34, 8.53], [6.78, 4.94, 4.35], [10.76, 5.65, 9.5], [9.87, 3.67, 10.96], [0.17, 6.6, 7.31], [1.2, 3.52, 8.29]], "Si": [[2.78, 3.82, 8.56], [0.55, 5.07, 2.07], [9.45, 11.06, 0.77], [7.1, 4.09, 7.88], [9.08, 2.31, 10.49], [0.27, 1.55, 5.22], [0.2, 6.93, 8.88]]}}, "density": {"method": "The volume that VASP's r²SCAN+rVV10 gave after the learned potential's quench.", "known_error": "It was 4% from the measured density (root mean square) in 45 oxide glasses and dense films.", "g_per_cm3": 2.57}, "thermal_conductivity": {"method": "Calculated by the harmonic theory of Allen and Feldman, in r²SCAN+rVV10 without spin, by our plane-wave PAW DFT code. That relaxed the cell's atoms again at its volume, to 0.003 eV/Å, and found its force constants by perturbation theory, at 500 eV and Γ. They were interpolated to 4×4×4 wavevectors, with the long-ranged forces of the Born charges. A mode's diffusivity sums its couplings to the others by the heat flux, and we gave that sum's delta function a Gaussian's standard deviation of 1.2 meV, which is four spacings of the lower half of the modes. The modes have Bose–Einstein statistics, and the structure is frozen at every temperature. Anharmonicity, the long free paths of sound waves, any electrons' heat and a film's interfaces are left out.", "known_error": "It usually reads low, and it failed its check on films. For about 55 bulk oxide glasses at room temperature, it gave a median 0.8 of the measured value, and 0.65 to 1.1 for eight in ten. About a quarter of those were measured as diffusivities, which we multiplied by our own heat capacities. For 19 oxide and nitride films the median was 0.8 too, but that range was 0.5 to 1.6, and it predicted the changes between one laboratory's films no better than assuming none. In–Zn and In–Ga–Zn oxides read 0.45 to 0.75, and no oxide of Hf or Zr could be checked. Other temperatures are nearly unchecked, and the cold values can be much lower still, as Si₃N₄'s was at 100 K.", "at_300_k_w_per_m_k": 0.733, "along_x_y_and_z_at_300_k_w_per_m_k": [0.699, 0.753, 0.749], "by_temperature_w_per_m_k": {"100 K": 0.42, "150 K": 0.552, "200 K": 0.636, "250 K": 0.693, "300 K": 0.733, "400 K": 0.785, "500 K": 0.815, "600 K": 0.833}}, "dielectric_response": {"method": "Perturbation theory in r²SCAN+rVV10 by our DFT code, on a shifted 2×2×2 mesh, with the ions' part from the harmonic modes at Γ. One soft mode can dominate that part in a cell.", "known_error": "These weren't themselves checked against measurements. In 356 oxide cells both constants were a median 2% above those of a method in VASP, whose static constant erred by about 25% against measured oxides. That one was 1.6 to 1.8 times too high for five of nine films with much La or Zr, and only 0.4 to 0.6 of the four highest measured constants, those of Nb₂O₅, SrTa₂O₆, LaLuO₃ and a bismuth borate.", "electronic_dielectric_constant": 2.49, "static_dielectric_constant": 7.35, "mean_born_charges_e": {"Al": 2.42, "Ca": 2.25, "K": 1.16, "O": -1.75, "Si": 2.88}}, "run_times": ["r²SCAN+rVV10 relaxation, perturbation theory with a field and Allen–Feldman sums in our DFT code (98 atoms): 545 s on 16 vCPUs (AMD EPYC)."]}